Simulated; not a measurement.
{"formula": "Co2CuGa3", "space_group": "P4/mmm", "property": "optical response and colour of a metal", "method": {"name": "r²SCAN", "program": "dft", "known_error": "In our tests on 21 metals, its reflectance near 633 nm missed the measured one by 4 percentage points in the median, but by 19 to 28 in copper, TiN and AuAl₂, and in an earlier test by 38 in VN."}, "notes": ["The spectrum is that of independent particles, without local fields or spin–orbit coupling. The free electrons' damping isn't calculated, but taken as 0.1 eV. The transitions between bands are smeared by 0.1 eV, and their lifetimes, which would smooth peaks and dips, are left out.", "A reflectance is a flat surface's at normal incidence, and the colour is that of its mirror reflection in daylight. They and ε are means over polarisations. The film is free-standing and has that mean ε, and the sunlight is AM1.5G. The sphere is far smaller than the wavelength, and a value for a range is a mean over photon energy.", "These are the figures of the magnetic order that is given, and can change much with that order. The plasma energy and colour can be far off if the moments are false.", "The lowest plasmon is taken as the first energy at which ε₁ rises through zero with an ε₂ under 2, or under 5 if that zero is sharp. The strongest peak of energy loss can lie far higher. Over 8 eV ε₁ often grazes zero, so the plasmon can be many eV wide, and another zero could have counted. Its energy hasn't been tested against measurement.", "The remaining notes are on the crystal's structure and ground state.", "r²SCAN puts the magnetic metals Cr, Fe and Co too low in energy beside many of their compounds, so one that has been made can seem unstable, most of all where that element is among its competing phases.", "r²SCAN can give a metal moments that are too large, or that the real one lacks, and can choose the wrong order."], "caution": "The crystal's structure or ground state is in some doubt; see the notes after the results.", "structure": {"cell": {"a": 2.871, "c": 8.846}, "sites": [["Co", "2g", 0, 0, 0.3379], ["Cu", "1a", 0, 0, 0], ["Ga", "1d", 0.5, 0.5, 0.5], ["Ga", "2h", 0.5, 0.5, 0.1801]], "relaxed_in": "r²SCAN", "starting_structure": "a calculated one from the Alexandria database"}, "values": {"unscreened_plasma_energy_of_free_electrons_eV": 4.7, "least_unscreened_plasma_energy_over_polarisations_eV": 3.76, "polarisation_of_plasmon_and_onset": "across c", "lowest_plasmon_eV": 17.48, "interband_onset_eV": null, "reflectance_percent": {"450 nm": 42, "550 nm": 49, "633 nm": 50, "650 nm": 51}, "permittivity_at_633_nm": {"ε1": 0.15, "ε2": 17}, "interband_ε2": {"0.5 eV": 41, "0.75 eV": 38, "1 eV": 26, "1.25 eV": 26, "1.5 eV": 21, "2 eV": 17, "3 eV": 14, "5 eV": 14}, "colour_CIELAB": {"L*": 75, "a*": 0, "b*": 6, "C*": 6}, "sunlight_absorbed_by_an_opaque_piece_percent": 44, "daylight_through_a_10_nm_film_percent": 28, "width_of_hyperbolic_range_eV": 0.0, "absorption_of_a_small_sphere_in_water_um2_per_um3": {"400 to 700 nm": 16, "700 to 1350 nm": 6.3}, "mean_interband_ε2_from_800_to_2500_nm": 30}, "ground_state": {"method": "r²SCAN", "program": "dft", "energy_above_hull_meV_per_atom": 58, "magnetic_order": "antiferromagnetic"}, "notes_on_the_results": {"notes": ["The free electrons' plasma energy is 4.70 eV (5.1 across c and 3.8 along c). The plasmon is given for light polarised across c, where the crystal conducts best. That polarisation's ε₁ first rises through zero at 1.92 eV, but with an ε₂ of 14 that is too damped to count as a plasmon. The lowest zero that is sharp, or has little loss, is the plasmon at 17.48 eV.", "Up to 8 eV, the mean ε₂ of the transitions between bands has a local peak of 14 at 4.9 eV. For light polarised across c, the ε₂ of the transitions between bands is already over 1 at 0.3 eV, the lowest energy that is looked at, so no onset is given. A clear window, in which it stays under 1 just above the plasmon, is looked for only where the plasmon lies under 5 eV.", "At 633 nm, depending on the polarisation, it reflects 48% across c and 56% along c, a contrast of 9 points by the unrounded values.", "The absorption of a small sphere of it in water has no strong, clear peak between 0.5 and 5 eV, but rises to 35 μm² per μm³ by 5 eV. The sphere's plasmon needs ε₁ near −3.5 and a small ε₂.", "From 1.92 eV to 2.71 eV, ε₁ is negative for one polarisation and positive for another, and that is the widest of several such stretches. But to count as hyperbolic it has to be larger in size than ε₂ in both, and no such range is 0.05 eV wide. Within that stretch it comes nearest at 2.52 eV, where ε is 2.7 + 11i across c and −3.6 + 15i along c.", "The remaining notes are on the crystal's structure and ground state.", "Against the structure on which the magnetic orders were first compared, the lowest one's relaxation strains the crystal by up to 3.4% and shifts atoms by up to 0.04 Å."]}, "run_times": {"this_property": ["r²SCAN single point with independent-particle optics (6 atoms, 1,152 k-points, 82 bands, k·p interpolation between the k-points, spin-polarised): 2.2 min on 4 vCPUs (AMD EPYC)."]}}